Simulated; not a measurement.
{"film": "RhAl", "face": "RhAl(110)", "precursor": "RhCp(CO)2", "co_reactants": ["AlH3(N(CH3)3)"], "abbreviations": {"CpH": "cyclopentadiene, C5H6", "Cp": "cyclopentadienyl, C5H5"}, "about": "A calculated cycle of thermal atomic layer deposition (ALD), in growth on one face of the film itself, so it says nothing of nucleation on another material. Its values are calculated, and use a measurement only where they say so. The precursor and the process may never have been tried, and volatility wasn't calculated. * marks an adsorbed species, (g) a gas and (s) a solid. Formulas show which atoms are joined, and no multiple bonds.", "caveat": "In rev-vdW-DF2's tests of this slab with Cl, CO and an adatom, a finer k-mesh than the energies' moved an energy of adsorption by up to 0.04 eV (2.3%), a wider cell (where the site was the same) by 0.009 eV (0.5%), and more held layers by 0.06 eV (3.7%), where the percentages are of those energies' mean size.", "series": ["Thermal ALD on RhAl(110) with AlH3(N(CH3)3), in which the metal's precursor changes", "Thermal ALD on RhAl(110) from RhCp(CO)2, in which the co-reactant changes", "Thermal ALD from RhCp(CO)2 and AlH3(N(CH3)3), in which the film or its face changes"], "conditions": "RhCp(CO)2 at 10 Pa for 2 s, then AlH3(N(CH3)3) at 100 Pa for 10 s, each followed by 5 s in vacuum.", "method": {"slab": "The slab was cut from the crystal at rev-vdW-DF2's lattice (a = 2.990 Å), and is 6.4 Å thick, with its lowest 50% of atoms held and Al and Rh outermost. In rev-vdW-DF2 it had the lowest surface energy of 8 endings of 5 low-index faces that aren't polar, each in its smallest cell, at chemical potentials midway between those of the film's equilibria with its two neighbouring solids.", "dft": "Plane-wave PAW DFT in our DFT code. Each adsorbed fragment and each step was calculated alone on a slab about 11 to 14 Å wide. Learned potentials proposed poses and paths, and rev-vdW-DF2 gave the structures and the adsorbates' harmonic vibrations. r²SCAN+rVV10, optB88-vdW and RPBE are single points on those. optB88-vdW is close kin to rev-vdW-DF2, so their agreement shows little. RPBE has no dispersion, and can leave a molecule unbound on those structures, which acts as a false barrier to its landing, so its kinetics means little for bulky precursors.", "network": "The steps were listed by rule: the loss of each ligand, the scissions of small fragments, chosen transfers of H and of ligands, and the ways to volatile products. A step outside that list may be faster. A metal complex or silane that any of our cycles doses is taken only in the pose in which it lands, even where a step makes it on the face. Some have a form that is lower by 0.2 to about 2 eV, so such a step can be far too slow. A larger ligand breaks down only by the one or two routes that a rough search with the learned potential PET-MAD found easiest, and takes H in one order. That choice matters: for one Ru precursor, adding other cycles' carbon fragments cut the growth 7 to 600 times, and the precursor's own deposition thousands of times. The co-reactant by itself runs on all this cycle's steps, which depend on the precursor's ligands, so its own deposit, and whether growth counts as self-limited, can differ greatly between cycles on one face.", "rates": "Harmonic transition-state theory, on the adsorbates' own modes less a saddle's lowest, with those under 50 cm⁻¹ raised to that, and ideal gases with their full entropy. There's no tunnelling, and equivalent paths count once. Diffusion and a molecule's landing in its adsorbed state are assumed to have no barrier. An atom joins or leaves a solid, with no barrier, as a bare adatom. On a flat face a lone one usually lies well above the solid, so the last ligand may leave more easily at a real step or island. A metal atom can also do so with one of the face's O, as at a kink, and in a further run with one halogen. Either can give etching, which may or may not be real. Where DFT's layers of a compound film's own elements, or of Al or Zn, gather into islands, atoms also pass straight between those and the solids, which can speed etching as well as growth, though a step's values are a lone adatom's. Other atoms first have to leave theirs.", "simulation": "Our own mean-field rate equations, with 15 sites a nm² and nothing fitted to measurements, ran from the clean face for up to 100 cycles. Residues can go on building up for thousands, so even a growth that isn't marked as still changing may later fall, or stop. By-products never return, one with a metal, Si or B but no C or H leaves no faster than its vapour pressure in that functional allows (where it isn't also a reactant, and the calculated solids and 100 Pa of O2 can make it up; RPBE's is often many powers of ten above the others', and can give false etching), and the face keeps its structure. In a cycle, residues stay on top and block the face, and a solid that their chemical potentials favour is only noted. The precursor was also run by itself, on the steps that all its cycles on this face share, and once more with its metal's carbides, nitrides, oxides and phosphides free to grow and one atomic layer of the film within reach. Any carbon of its own can also become graphite, with no barrier, in a third such run, and in no other. In those three its own O, and its N except on a nitride, are crowded as its other fragments are. No other solid has a surface of its own, so the model can miss the growth of an oxide that ends a real window. The cycles ended sooner only where they repeated exactly, or were very slow to integrate. Any others are marked as still changing if their deposit varied by over 5% plus 0.005 atoms a nm² in the last 30, unless they swing. A swing's mean can depend on the time steps. The metal and each calculated compound of the film's two elements can grow, with no barrier to nucleation or to mixing, though a bare metal atom reaches a compound only through its pure solid, and one atomic layer of the earlier film can react in each cycle, or in the whole of a reactant's run by itself. Many windows rest on that depth. Bare foreign adatoms that are under 1e-20 a site name no solid, unless the face also holds islands of them, or bare carbon chains.", "crowding": "A fragment's binding weakens as in DFT's layers of it, or of one with the same two or more atoms other than H, and steeply beyond the densest, which a small cell can make too sharp for a large ligand. Any other, and NH3, is raised by the layer's spreading pressure times its van der Waals footprint, and if it's volatile by at most its binding. Any attraction in DFT's layers is left out, unless single atoms gather into islands. A gas with a calculated vapour pressure counts as volatile above 1e-4 Pa, a sharp switch that can itself start or stop the growth. Only this cycle's own layers lend their curves, so another cycle on this face may crowd the same fragment differently. A molecule that may lie on top of the layer takes almost no room, so one that evaporates slowly can pile up past a layer. A metal complex's saddle is raised as its reactants are, and any other by the mean of its two sides. There are no hydrogen bonds between unlike species, so NH3 and H2O are hindered too much. In 5678 of our rev-vdW-DF2 calculations of a fragment or a saddle in a layer of another, made after this rule was chosen, the mean rise was 0.52 eV, and 0.80 eV by this rule, whose mean error was 0.50 eV (77% of the rises' mean size). 40% of those layers were of O, CO, Cl or F, and 75% on pure metals. A full layer can jam, since a step's products need their whole size in it, which can give a false lack of growth. Growth can be very sensitive to those sizes: making one residue 7% smaller cut one cycle's a hundredfold, and giving fragments that differ only in H their own sizes, in place of one, moved some onsets by over 200 K, in several functionals alike. The model also assumes that H crowds only H, that bare metal atoms crowd only each other, that a co-reactant's own O, N, halogen, Si, B, Al or Zn species crowd only each other (but for O beside a halide or oxide precursor), and that all the rest crowd each other. In DFT's layers those groups do crowd each other. The assumption stands in for a real layer's defects and for reactions on top of it, so the groups' amounts can add up to more than a real face holds. One further run has a single group. Where a layer was calculated in two cells, and its lone fragment binds more strongly in the wider one than in the narrower, that gain is left out, as is any smaller repulsion. Once off its Al, the alane's amine is crowded with the precursor's residues, on its own layer's curve, but is raised by at most its binding."}, "checks_against_measurements": ["This model missed our pass mark against published processes (70% of each outcome right, and temperatures within 50 K, better than guessing their median and 75% in order). So did an earlier version, whose cases guided its changes. It ran at its own doses, on flat faces, and is fitted to no case, but wasn't built blind to any. Growth counted, self-limited or not, at any temperature that the paper tried, unless one foreign solid stayed favoured. The figures are rev-vdW-DF2's. Its new cases are too few for a pass. Of 6 processes that grew the metal, it grew it in 3, but all of those are just old cases with one more dose. In 6 that grew an oxide or a nitride, it grew no metal, but nothing else either. For 7 precursors, its temperatures of decomposition were a mean 219 K from the published ones (42% of the absolute temperature; +162 K with its sign), or 120 K (23%; +40 K) if their carbon can become graphite, against 85 K for guessing their median. Many of the published ones are only upper bounds, and one is disputed. On the old cases, which are no test of the changes, it grew the metal in 19 of the 24 that did (RPBE in 4, and rev-vdW-DF2 in 2 if every adsorbate crowds every other), and wrongly in 3 of the 11 that didn't. It was off by 78 K (16%; +58 K) in 18 lowest reported temperatures of growth, against 47 K for guessing, and by 267 K (50%; +255 K) in 8 of decomposition, or 126 K (24%; +37 K) with graphite, against 86 K. Temperatures outside 50 to 650 °C count as those ends, and without graphite 9 of the 15 precursors didn't decompose below 650 °C. Most of the processes that grew the metal burn the ligands of Ru, Rh or Ir, and none confirms the model's growth from a chloride, or of a silicide or an aluminide.", "Against the tabulated enthalpies of 26 whole reactions of 12 precursors (halides, carbonyls and RuO₄), for each molecule of precursor, the mean absolute error was 1.57 eV (47% of the mean size) in rev-vdW-DF2, 1.59 (47%) in r²SCAN+rVV10, 1.94 (57%) in optB88-vdW and 1.76 (52%) in RPBE. Every one was too far uphill in every method, so the methods' spread doesn't show this error. VASP repeated three of them in all but RPBE, and was a further 0.05 to 0.36 eV uphill (2% to 13% of the error). In rev-vdW-DF2, 93 differences between them of over 0.3 eV (5.1 on average) were 15% off, and 95% had the right sign. So rev-vdW-DF2 missed our pass mark (0.5 eV and 15%). For 3 that burn two precursors' ligands, the mean absolute error was 5.53 eV (8.9% of the mean size) in rev-vdW-DF2, 4.46 (7.1%) in r²SCAN+rVV10, 5.67 (9.1%) in optB88-vdW and 4.88 (7.8%) in RPBE. So rev-vdW-DF2 missed our pass mark (the same).", "Against 15 barriers of small molecules on Ru, Rh, Ir and NiAl, derived from measurements (three are those of functionals that match molecular beams, one of them RPBE), the mean absolute error was 0.41 eV (46% of the mean size) in rev-vdW-DF2, 0.50 (55%) in r²SCAN+rVV10, 0.35 (39%) in optB88-vdW and 0.16 (18%) in RPBE. On average rev-vdW-DF2 put the 7 from the gas 0.56 eV (77%) too low, the 5 splittings on the surface 0.29 eV (31%) too low and the 3 recombinations 0.28 eV (22%) too high. In rev-vdW-DF2, 29 differences between them of over 0.2 eV (0.87 on average) were 58% off, and 86% had the right sign. So rev-vdW-DF2 missed our pass mark (0.2 eV and 25%, with differences under 50% off and 85% right in sign). RPBE met it. Trends between faces are barely tested. No measured case had a halogen, a precursor or a large ligand, or was on Mo or a silicide.", "Against 9 binding energies of H, O and small molecules on Ru, Rh and Ir, derived from measurements, the mean absolute error was 0.33 eV (29% of the mean size) in rev-vdW-DF2, 0.49 (43%) in r²SCAN+rVV10, 0.33 (29%) in optB88-vdW and 0.29 (25%) in RPBE. In rev-vdW-DF2, all of them were too strong. RPBE's error is mostly that of NH₃ and two alkanes, which it binds too weakly or not at all. In rev-vdW-DF2, 7 differences between them of over 0.2 eV (0.61 on average) were 25% off, and 100% had the right sign. So rev-vdW-DF2 missed our pass mark (0.2 eV and 25%, with differences under 50% off and 85% right in sign). Trends between faces are barely tested. No measured case had a halogen, a precursor or a large ligand, or was on Mo or a compound."], "this_network": {"fragments": 110, "steps": {"with a saddle": 160, "with no saddle on their lowest proposed path": 2, "with an estimated top": 1}, "layers": 21}, "how_steps_are_given": "Each functional's list is the reaction energy and the barrier (electronic, in eV), and log10 of the rate constant per second at 200, 300 and 400 °C. All are for the bare face, and count from reactants that lie apart, so crowding changes them. A rate is the constant times each reactant's coverage, and a landing's is for one site at its dose's pressure. The bonds and the prefactor are rev-vdW-DF2's, and the prefactor goes with the electronic barrier at 300 °C. The lists of fastest steps rank only scissions, chosen transfers and desorption, and not additions or most other reverse steps, which may be faster.", "cycle": {"simulation": "rev-vdW-DF2's at 50 °C", "outcome": "growth; the co-reactant by itself, from the clean face, goes on depositing its own metal", "its last cycle's balance for each Rh atom, to two figures, without traces but with side reactions, which an endless supply of gas can make huge": "RhCp(CO)2(g) + 2.1 AlH3(N(CH3)3)(g) → RhAl(s) + AlCp(g) + 2.1 N(CH3)3(g) + 2 CO(g) + 3.2 H2(g)", "doubt": "For its gases to leave at 50 °C, the model's crowding has to weaken their binding: AlCp's by at least 1.9 eV. On a real face they may stay, or react in another way.", "route": "One closed route along that cycle's net flows, for one unit of RhAl. Others run beside it, so its net reaction needn't be the balance.", "net": {"reaction": "RhCp(CO)2(g) + 2 AlH3(N(CH3)3)(g) → RhAl(s) + AlCp(g) + 2 N(CH3)3(g) + 2 CO(g) + 3 H2(g)", "electronic energy, and free energy at 200, 300 and 400 °C with each gas at 1 bar, in eV": {"rev-vdW-DF2": [-0.03, -3.29, -3.91, -4.53], "r²SCAN+rVV10": [0.2, -3.06, -3.68, -4.3], "optB88-vdW": [0.18, -3.07, -3.7, -4.32], "RPBE": [-0.47, -3.72, -4.34, -4.97]}, "agreement": "The functionals agree on the sign at 300 °C, where they differ by up to 0.66 eV, or 17% of its mean size.", "by_other_methods": {"about": "Enthalpy at 298 K, partly from measurement. The gases and the solid's free atoms are in each method, in Gaussians, with rev-vdW-DF2's vibrations. The atoms condense by their elements' measured enthalpies of sublimation (CRC Handbook, 2000), and a compound forms from its elements in rev-vdW-DF2. It has no spin–orbit coupling, whose lowering of a heavy atom would put deposition further downhill. No rate or simulation uses it. Against the tabulated enthalpies of 12 reductions of gaseous halides and oxides by H₂, the mean absolute error was 0.46 eV (20% of the mean size) in ωB97M-V, 0.55 (23%) in ωB97M(2) and 0.35 (15%) in CCSD(T). So ωB97M-V missed our pass mark (0.5 eV and 15%). On the 26 reactions by which the slabs' methods were checked, the mean absolute error was 0.72 eV (21% of the mean size) in ωB97M-V, 0.85 (25%) in ωB97M(2) and 0.32 (9.4%) in CCSD(T). On the 3 that burn ligands, the mean absolute error was 1.68 eV (2.7% of the mean size) in ωB97M-V, 1.68 (2.7%) in ωB97M(2) and 0.32 (2.1%) in CCSD(T) (on the 1 that gave a value). No scored case had Rh or Ir.", "enthalpy_at_25_°C_eV": {"CCSD(T)": -0.45, "ωB97M-V": -0.97, "ωB97M(2)": -0.19}}}, "doses": [{"dose": "RhCp(CO)2", "sum": "RhCp(CO)2(g) + 2 Al* → RhAl(s) + Al(Cp)* + 2 CO(g)", "steps": [{"step": "RhCp(CO)2(g) → RhCp(CO)2*", "rev-vdW-DF2": [-2.64, 0.0, 3.7, 3.7, 3.7], "r²SCAN+rVV10": [-2.98, 0.0, 3.7, 3.7, 3.7], "optB88-vdW": [-2.59, 0.0, 3.7, 3.7, 3.7], "RPBE": [-1.05, 0.0, 3.7, 3.7, 3.7]}, {"step": "RhCp(CO)2* → Rh(CO)2* + (Cp)*", "note": "Its lowest proposed path had no saddle. Any further barrier is the height of a pose on that path over the lowest one.", "rev-vdW-DF2": [-0.41, 0.0, 13.0, 13.1, 13.1], "r²SCAN+rVV10": [-0.38, 0.0, 13.0, 13.1, 13.1], "optB88-vdW": [-0.38, 0.0, 13.0, 13.1, 13.1], "RPBE": [-0.19, 0.22, 12.1, 12.5, 12.8], "log10_prefactor": 13.1}, {"step": "Rh(CO)2* → Rh(CO)* + CO*", "rev-vdW-DF2": [0.37, 0.65, 6.3, 7.5, 8.4], "r²SCAN+rVV10": [0.34, 0.61, 6.8, 8.0, 8.8], "optB88-vdW": [0.32, 0.63, 6.5, 7.7, 8.5], "RPBE": [0.16, 0.62, 6.7, 7.8, 8.6], "bonds_at_the_saddle": "Rh–C 2.63 Å", "log10_prefactor": 13.3}, {"step": "Rh(CO)* → Rh* + CO*", "rev-vdW-DF2": [0.17, 0.42, 8.1, 8.8, 9.4], "r²SCAN+rVV10": [0.16, 0.38, 8.6, 9.2, 9.7], "optB88-vdW": [0.18, 0.46, 7.7, 8.5, 9.1], "RPBE": [0.15, 0.56, 6.6, 7.6, 8.4], "bonds_at_the_saddle": "Rh–C 2.50 Å", "log10_prefactor": 12.6}, {"step": "CO* → CO(g)", "times": "2", "rev-vdW-DF2": [1.88, 1.88, -3.6, -0.3, 2.0], "r²SCAN+rVV10": [2.06, 2.06, -5.5, -1.9, 0.7], "optB88-vdW": [1.81, 1.81, -2.9, 0.3, 2.5], "RPBE": [1.52, 1.52, 0.2, 2.9, 4.7], "log10_prefactor": 16.3}, {"step": "Rh* → Rh(s)", "reaction_energy_eV": {"rev-vdW-DF2": -1.04, "r²SCAN+rVV10": -1.07, "optB88-vdW": -0.93, "RPBE": -0.76}}, {"step": "Al* + (Cp)* → Al(Cp)*", "note": "Its top is the highest of several saddles.", "rev-vdW-DF2": [-0.65, 0.3, 9.6, 10.1, 10.5], "r²SCAN+rVV10": [-0.79, 0.31, 9.5, 10.0, 10.4], "optB88-vdW": [-0.75, 0.29, 9.8, 10.3, 10.6], "RPBE": [-1.34, 0.25, 10.2, 10.6, 10.9], "bonds_at_the_saddle": "Al–C 2.56 Å", "log10_prefactor": 12.8}, {"step": "2/9 Rh(s) + Al* → 1/9 Rh2Al9(s)", "times": "9/2", "reaction_energy_eV": {"rev-vdW-DF2": -0.01, "r²SCAN+rVV10": -0.07, "optB88-vdW": 0.0, "RPBE": -0.24}}, {"step": "1/7 Rh2Al9(s) → 2/7 RhAl(s) + Al*", "times": "7/2", "reaction_energy_eV": {"rev-vdW-DF2": -0.42, "r²SCAN+rVV10": -0.42, "optB88-vdW": -0.44, "RPBE": -0.2}}]}, {"dose": "AlH3(N(CH3)3)", "sum": "2 AlH3(N(CH3)3)(g) + Al(Cp)* → AlCp(g) + 2 Al* + 2 N(CH3)3(g) + 3 H2(g)", "steps": [{"step": "AlH3(N(CH3)3)(g) → AlH3(N(CH3)3)*", "times": "2", "rev-vdW-DF2": [-3.18, 0.0, 4.9, 4.9, 4.9], "r²SCAN+rVV10": [-3.62, 0.0, 4.9, 4.9, 4.9], "optB88-vdW": [-3.03, 0.0, 4.9, 4.9, 4.9], "RPBE": [-2.24, 0.0, 4.9, 4.9, 4.9]}, {"step": "AlH3(N(CH3)3)* → AlH2(N(CH3)3)* + H*", "times": "2", "rev-vdW-DF2": [-0.02, 0.06, 12.9, 13.0, 13.0], "r²SCAN+rVV10": [-0.01, 0.07, 12.9, 12.9, 13.0], "optB88-vdW": [0.0, 0.08, 12.7, 12.8, 12.9], "RPBE": [-0.02, 0.07, 12.9, 13.0, 13.0], "bonds_at_the_saddle": "Al–H 2.53 Å", "log10_prefactor": 13.5}, {"step": "AlH2(N(CH3)3)* → AlH(N(CH3)3)* + H*", "times": "2", "rev-vdW-DF2": [-0.12, 0.07, 12.7, 12.8, 12.9], "r²SCAN+rVV10": [-0.23, 0.08, 12.6, 12.7, 12.8], "optB88-vdW": [0.01, 0.09, 12.5, 12.6, 12.7], "RPBE": [-0.09, 0.07, 12.7, 12.8, 12.9], "bonds_at_the_saddle": "Al–H 2.63 Å", "log10_prefactor": 13.4}, {"step": "AlH(N(CH3)3)* → Al(N(CH3)3)* + H*", "times": "2", "rev-vdW-DF2": [-0.22, 0.03, 13.0, 13.1, 13.1], "r²SCAN+rVV10": [-0.21, 0.04, 13.0, 13.1, 13.1], "optB88-vdW": [-0.2, 0.05, 13.0, 13.1, 13.1], "RPBE": [-0.23, 0.03, 13.0, 13.1, 13.1], "bonds_at_the_saddle": "Al–H 2.42 Å", "log10_prefactor": 13.4}, {"step": "Al(Cp)* → AlCp(g)", "rev-vdW-DF2": [3.1, 3.1, -15.8, -10.2, -6.4], "r²SCAN+rVV10": [3.6, 3.6, -21.1, -14.6, -10.1], "optB88-vdW": [3.04, 3.04, -15.2, -9.7, -5.9], "RPBE": [2.41, 2.41, -8.5, -4.2, -1.2], "log10_prefactor": 17.0}, {"step": "Al(N(CH3)3)* → Al* + N(CH3)3*", "times": "2", "rev-vdW-DF2": [0.44, 1.06, 2.7, 4.6, 5.9], "r²SCAN+rVV10": [0.62, 1.3, 0.2, 2.5, 4.1], "optB88-vdW": [0.38, 1.01, 3.3, 5.1, 6.3], "RPBE": [0.79, 1.06, 2.7, 4.6, 5.9], "bonds_at_the_saddle": "Al–N 3.48 Å", "log10_prefactor": 13.9}, {"step": "N(CH3)3* → N(CH3)3(g)", "times": "2", "rev-vdW-DF2": [1.03, 1.03, 6.7, 8.4, 9.5], "r²SCAN+rVV10": [1.13, 1.13, 5.6, 7.5, 8.8], "optB88-vdW": [1.12, 1.12, 5.7, 7.6, 8.8], "RPBE": [0.12, 0.12, 13.0, 13.1, 13.1], "log10_prefactor": 17.4}, {"step": "2 H* → H2*", "times": "3", "rev-vdW-DF2": [0.47, 0.48, 7.8, 8.9, 9.7], "r²SCAN+rVV10": [0.49, 0.49, 7.6, 8.8, 9.6], "optB88-vdW": [0.45, 0.48, 8.0, 9.1, 9.9], "RPBE": [0.43, 0.45, 8.3, 9.3, 10.0], "bonds_at_the_saddle": "H–H 1.18 Å", "log10_prefactor": 13.2}, {"step": "H2* → H2(g)", "times": "3", "rev-vdW-DF2": [0.52, 0.52, 9.4, 10.3, 10.9], "r²SCAN+rVV10": [0.71, 0.71, 7.3, 8.5, 9.4], "optB88-vdW": [0.41, 0.41, 10.5, 11.2, 11.6], "RPBE": [0.3, 0.3, 11.7, 12.1, 12.5], "log10_prefactor": 14.8}]}]}, "competing_reactions": {"fastest_steps_of_each_reactant_and_ligand": {"RhCp(CO)2*": [{"step": "RhCp(CO)2* → Rh(CO)2* + (Cp)*", "values": "as above"}, {"step": "RhCp(CO)2* → RhCp(CO)* + CO*", "rev-vdW-DF2": [-0.67, 0.26, 10.2, 10.7, 11.0], "r²SCAN+rVV10": [-0.73, 0.23, 10.5, 10.9, 11.2], "optB88-vdW": [-0.7, 0.23, 10.4, 10.9, 11.2], "RPBE": [-0.8, 0.17, 11.1, 11.4, 11.7], "bonds_at_the_saddle": "Rh–C 3.04 Å", "log10_prefactor": 12.9}, {"step": "RhCp(CO)2* → Rh(cyclo[CCHCHCHCH])(CO)2* + H*", "rev-vdW-DF2": [-0.09, 0.75, 6.2, 7.4, 8.2], "r²SCAN+rVV10": [-0.18, 0.72, 6.5, 7.6, 8.4], "optB88-vdW": [0.01, 0.88, 4.8, 6.2, 7.2], "RPBE": [0.45, 1.03, 3.3, 4.9, 6.1], "bonds_at_the_saddle": "C–H 1.57 Å", "log10_prefactor": 13.9}, {"step": "RhCp(CO)2* → RhCp(CO)2(g)", "rev-vdW-DF2": [2.64, 2.64, -9.0, -4.2, -0.9], "r²SCAN+rVV10": [2.98, 2.98, -12.6, -7.2, -3.5], "optB88-vdW": [2.59, 2.59, -8.5, -3.8, -0.5], "RPBE": [1.05, 1.05, 7.9, 9.8, 11.0], "log10_prefactor": 19.0}], "AlH3(N(CH3)3)*": [{"step": "AlH3(N(CH3)3)* → AlH2(N(CH3)3)* + H*", "values": "as above"}, {"step": "AlH3(N(CH3)3)* → AlH3* + N(CH3)3*", "rev-vdW-DF2": [0.31, 0.9, 5.1, 6.7, 7.8], "r²SCAN+rVV10": [0.36, 0.99, 4.2, 5.9, 7.1], "optB88-vdW": [0.31, 0.89, 5.2, 6.8, 7.9], "RPBE": [0.46, 0.81, 6.0, 7.4, 8.4], "bonds_at_the_saddle": "Al–N 3.93 Å", "log10_prefactor": 14.6}, {"step": "AlH3(N(CH3)3)* → AlH3(N(CH3)3)(g)", "rev-vdW-DF2": [3.18, 3.18, -16.0, -10.3, -6.3], "r²SCAN+rVV10": [3.62, 3.62, -20.8, -14.2, -9.6], "optB88-vdW": [3.03, 3.03, -14.4, -9.0, -5.2], "RPBE": [2.24, 2.24, -6.0, -2.0, 0.8], "log10_prefactor": 17.7}], "(Cp)*": [{"step": "(Cp)* → cyclo[CCHCHCHCH]* + H*", "rev-vdW-DF2": [0.45, 0.97, 4.0, 5.6, 6.7], "r²SCAN+rVV10": [0.47, 0.98, 3.9, 5.5, 6.7], "optB88-vdW": [0.44, 1.0, 3.7, 5.3, 6.5], "RPBE": [0.54, 0.96, 4.2, 5.7, 6.9], "bonds_at_the_saddle": "C–H 1.75 Å", "log10_prefactor": 14.2}, {"step": "(Cp)* → CHCHCHCHCH*", "rev-vdW-DF2": [0.97, 1.66, -4.2, -1.2, 0.8], "r²SCAN+rVV10": [0.92, 1.71, -4.8, -1.7, 0.5], "optB88-vdW": [0.94, 1.7, -4.7, -1.6, 0.5], "RPBE": [1.18, 1.75, -5.2, -2.1, 0.1], "bonds_at_the_saddle": "C–C 2.14 Å", "log10_prefactor": 13.3}], "CO*": [{"step": "CO* → CO(g)", "values": "as above"}, {"step": "CO* → C* + O*", "rev-vdW-DF2": [1.41, 2.69, -16.0, -11.1, -7.7], "r²SCAN+rVV10": [1.41, 2.88, -17.9, -12.7, -9.0], "optB88-vdW": [1.26, 2.67, -15.8, -10.9, -7.5], "RPBE": [1.98, 3.08, -20.1, -14.5, -10.6], "bonds_at_the_saddle": "C–O 1.78 Å", "log10_prefactor": 12.6}], "N(CH3)3*": [{"step": "N(CH3)3* → N(CH3)3(g)", "values": "as above"}, {"step": "N(CH3)3* → CH3N(CH2)CH3* + H*", "rev-vdW-DF2": [-0.01, 0.79, 5.5, 6.7, 7.6], "r²SCAN+rVV10": [-0.11, 0.76, 5.9, 7.1, 7.9], "optB88-vdW": [0.11, 0.93, 4.0, 5.5, 6.5], "RPBE": [0.23, 0.99, 3.4, 5.0, 6.1], "bonds_at_the_saddle": "C–H 1.53 Å", "log10_prefactor": 13.7}]}, "the_precursor_alone": {"about": "One dose and purge of the precursor on the clean face at 400 °C, in rev-vdW-DF2's simulation.", "gases_given_off_less_taken_up_per_nm2": {"CO(g)": 8.0, "H2(g)": 4.5, "RhCp(CO)2(g)": -4.0}, "left_on_each_nm2": {"cyclo[CCCHCHCH]*": 2.8, "CCHCHCC*": 1.1, "Rh*": 0.51}, "one_of_its_routes": "RhCp(CO)2(g) → Rh(s) + cyclo[CCCHCHCH]* + 2 CO(g) + H2(g)", "steps": [{"step": "RhCp(CO)2(g) → RhCp(CO)2*", "values": "as above"}, {"step": "RhCp(CO)2* → Rh(CO)2* + (Cp)*", "values": "as above"}, {"step": "(Cp)* → cyclo[CCHCHCHCH]* + H*", "values": "as above"}, {"step": "cyclo[CCHCHCHCH]* → cyclo[CCCHCHCH]* + H*", "rev-vdW-DF2": [-0.15, 0.58, 8.2, 9.1, 9.8], "r²SCAN+rVV10": [-0.29, 0.52, 8.9, 9.7, 10.3], "optB88-vdW": [-0.07, 0.65, 7.5, 8.5, 9.3], "RPBE": [-0.25, 0.49, 9.2, 10.0, 10.5], "bonds_at_the_saddle": "C–H 1.59 Å", "log10_prefactor": 14.2}, {"step": "Rh(CO)2* → Rh(CO)* + CO*", "values": "as above"}, {"step": "Rh(CO)* → Rh* + CO*", "values": "as above"}, {"step": "CO* → CO(g)", "times": "2", "values": "as above"}, {"step": "2 H* → H2*", "values": "as above"}, {"step": "H2* → H2(g)", "values": "as above"}, {"step": "Rh* → Rh(s)", "values": "as above"}]}, "by_thermodynamics": {"about": "Each reactant's most favourable overall reaction by itself or with the film, whatever its rate, among the calculated solids and this network's gases, by rev-vdW-DF2's free energy at 300 °C.", "RhCp(CO)2": {"reaction": "4/3 RhAl(s) + RhCp(CO)2(g) → 2/3 Al2O3(s) + 7/3 Rh(s) + 23/4 C(s) + 5/4 CH4(g)", "electronic energy, and free energy at 200, 300 and 400 °C with each gas at 1 bar, in eV": {"rev-vdW-DF2": [-7.49, -6.91, -6.79, -6.66], "r²SCAN+rVV10": [-7.96, -7.38, -7.26, -7.13], "optB88-vdW": [-7.91, -7.33, -7.21, -7.09], "RPBE": [-4.88, -4.3, -4.18, -4.06]}, "agreement": "The functionals agree on the sign at 300 °C, where they differ by up to 3.08 eV, or 48% of its mean size."}, "AlH3(N(CH3)3)": {"reaction": "AlH3(N(CH3)3)(g) → AlN(s) + 3 CH4(g)", "electronic energy, and free energy at 200, 300 and 400 °C with each gas at 1 bar, in eV": {"rev-vdW-DF2": [-4.87, -5.97, -6.21, -6.44], "r²SCAN+rVV10": [-5.29, -6.39, -6.63, -6.86], "optB88-vdW": [-4.94, -6.04, -6.27, -6.5], "RPBE": [-4.98, -6.09, -6.32, -6.55]}, "agreement": "The functionals agree on the sign at 300 °C, where they differ by up to 0.42 eV, or 7% of its mean size."}}, "decomposition_in_the_gas": {"method": "Single points in Gaussian bases in our DFT code, on PBE0-D3(BJ) structures, for the single steps that a search with the learned potential OrbMol-v2 found likeliest. Saddles have transition-state theory's rates, and bonds that break without one a ceiling, from rejoining at every collision. The rates are for 10 Pa of the vapour in 100 Pa of N2, and are forward ones alone, so less is lost where the products rejoin. Surfaces, chains and routes of several steps aren't counted, and can be far faster. Against 5 measured rates of silanes' and aluminium alkyls' eliminations at high pressure, the rates were off by a mean factor of 18.1 in ωB97M-V, 19.8 in PBE0-D3(BJ) and 86.0 in r²SCAN-D4. As free-energy barriers, in ωB97M-V, 8 differences between them of over 0.2 eV (0.68 on average) were 29% off, and 100% had the right sign. So ωB97M-V missed our pass mark (tenfold, with differences under 50% off and 85% right in sign). No transition metal's rate was checked, nor the slowing at low pressure. These rates aren't in the simulation.", "RhCp(CO)2": {"fastest_at_400_°C": "RhCp(CO)2 → RhCp(CO) + CO", "log10 of a ceiling on the calculated channels' forward rate per second at 200, 300 and 400 °C": {"ωB97M-V": [-5.1, -1.1, 1.8], "PBE0-D3(BJ)": [-8.3, -3.7, -0.5], "r²SCAN-D4": [-9.8, -5.0, -1.6], "ωB97M(2)": [-7.9, -3.4, -0.2], "CCSD(T)": [-7.0, -2.6, 0.5]}}, "AlH3(N(CH3)3)": {"fastest_at_400_°C": "AlH3(N(CH3)3) → AlH3 + N(CH3)3", "log10 of a ceiling on the calculated channels' forward rate per second at 200, 300 and 400 °C": {"ωB97M-V": [2.3, 4.2, 5.3], "PBE0-D3(BJ)": [2.3, 4.2, 5.3], "r²SCAN-D4": [2.0, 4.1, 5.2], "ωB97M(2)": [2.2, 4.2, 5.3], "CCSD(T)": [2.1, 4.1, 5.3]}}}}, "simulated_growth": {"about": "Simulated every 25 °C. Growth is the metal's atoms a nm² in the last cycle, and counts from 0.15. It's unlimited, as in chemical vapour deposition, if it's over 30 or if a dose of the precursor by itself still deposits over a quarter as much after 200 to 1,900 s of it, on the shared steps, which lack any traps or routes that this cycle's add. That deposit may then still be changing, by tenfold or more. What one reactant deposits otherwise is named at about that share, and etching is a net loss of the metal. Such rates assume an endless supply of gas. Self-limited growth needn't be saturated, since the cycle may clear the residues that stop a reactant by itself. A window is where growth is self-limited, the metal's share of the deposit is within 9 at.% of the film's, the precursor doesn't go on depositing with its residues, and no foreign solid is named. One is named only if it's favoured at the end of every dose (in unlimited growth, of the precursor's), among the elements and the incomplete set of compounds, nearly all binary, that were calculated. The face also has to hold over one atom a nm² of each of its foreign elements, even if only in whole ligands, so a solid may be favoured within a window too. Of several, the one that gains most for each of its atoms is named, though another may be more stable. All four functionals put every checked deposition from a halide, a carbonyl or RuO4 too far uphill, by about half of its enthalpy's mean size, so a lack of growth, or etching, may be false even where they agree.", "doubt": "The precursor's carbon has no sink in the model's main runs, so any that stays shuts the face, and limits the growth by assumption. A lack of deposition by the precursor alone, or a window's upper end, is therefore no sign that it's stable. In the other limit, if its carbon can also become graphite with no barrier, which may be too easy, the precursor alone first goes on depositing at 475 °C in rev-vdW-DF2. Only bare C atoms and chains become graphite, so any other fragments can jam the face, and delay that by over 100 K. In rev-vdW-DF2 at 125 to 400 °C a dose converts or removes nearly all of the main solid in the one layer within reach, so with a deeper reach it might go on.", "rev-vdW-DF2": {"outcomes": {"50 °C": "growth; the co-reactant by itself, from the clean face, goes on depositing its own metal", "75 °C": "growth, with solid C favoured; the co-reactant by itself, from the clean face, goes on depositing its own metal", "100 °C": "growth, off the film's composition, with solid C favoured; the co-reactant by itself, from the clean face, goes on depositing its own metal", "125 to 650 °C": "the cycles deposit an excess of the co-reactant's metal, off the film's composition, with solid C favoured; a dose converts or removes nearly all of the main solid within reach, so the amounts may depend on that assumed depth; the co-reactant by itself, from the clean face, goes on depositing its own metal"}, "°C": [100, 150, 200, 250, 300, 350, 400], "Rh in a cycle": [1.4, 12, 9.2, 8.8, 8.3, 8.5, 12], "Al in a cycle": [24, 960, 18000, 190000, 1400000, 7000000, 11000000], "Rh from the precursor alone, with no sink for its carbon": [0.0053, 0.014, 0, 0, 0, 0, 0], "Rh from the precursor alone, if its residues can form solids, and its carbon graphite, with no barrier": [0.0053, 0.014, 0, 0, 0, 0, 0], "atoms from AlH3(N(CH3)3) alone, in one dose after a long exposure of the clean face": [24, 970, 18000, 190000, 1400000, 7000000, 11000000], "C left in broken ligands by its first dose": [0.045, 2.4, 19, 20, 20, 20, 20]}, "r²SCAN+rVV10": {"outcomes": {"50 to 100 °C": "no growth of RhAl", "125 °C": "growth, with solid Al2O3 favoured; the co-reactant by itself, from the clean face, goes on depositing its own metal", "150 °C": "the cycles deposit an excess of the co-reactant's metal; the co-reactant by itself, from the clean face, goes on depositing its own metal", "175 to 200 °C": "the cycles deposit an excess of the co-reactant's metal, with solid C favoured; the co-reactant by itself, from the clean face, goes on depositing its own metal", "225 °C": "the cycles deposit an excess of the co-reactant's metal, off the film's composition, with solid C favoured; a dose converts or removes nearly all of the main solid within reach, so the amounts may depend on that assumed depth; the co-reactant by itself, from the clean face, goes on depositing its own metal", "250 to 275 °C": "the cycles deposit an excess of the co-reactant's metal, off the film's composition, with solid C favoured; the co-reactant by itself, from the clean face, goes on depositing its own metal", "300 to 350 °C": "the cycles deposit an excess of the co-reactant's metal, off the film's composition, with solid C favoured; a dose converts or removes nearly all of the main solid within reach, so the amounts may depend on that assumed depth; the co-reactant by itself, from the clean face, goes on depositing its own metal", "375 to 400 °C": "the cycles deposit an excess of the co-reactant's metal, off the film's composition, with solid AlN favoured; a dose converts or removes nearly all of the main solid within reach, so the amounts may depend on that assumed depth; the co-reactant by itself, from the clean face, goes on depositing its own metal", "425 to 600 °C": "the cycles deposit an excess of the co-reactant's metal, off the film's composition, with solid C favoured; a dose converts or removes nearly all of the main solid within reach, so the amounts may depend on that assumed depth; the co-reactant by itself, from the clean face, goes on depositing its own metal", "625 to 650 °C": "the cycles deposit an excess of the co-reactant's metal, off the film's composition, with solid C favoured; the co-reactant by itself, from the clean face, goes on depositing its own metal"}, "°C": [100, 150, 200, 250, 300, 350, 400], "Rh in a cycle": [0, 0, 0.021, 4.0, 3.7, 5.2, 6.3], "Al in a cycle": [0, 1.5, 53, 970, 11000, 82000, 470000], "Rh from the precursor alone, with no sink for its carbon": [0, 0.029, 0, 0, 0, 0, 0], "Rh from the precursor alone, if its residues can form solids, and its carbon graphite, with no barrier": [0, 0.029, 0, 0, 0, 0, 0], "atoms from AlH3(N(CH3)3) alone, in one dose after a long exposure of the clean face": [0, 1.8, 53, 970, 11000, 82000, 470000], "C left in broken ligands by its first dose": [0.5, 2.1, 14, 20, 20, 20, 20], "at_100_°C_where_the_cycles_give_no_growth": {"left_on_each_nm2": {"Al(N(CH3)3)*": 3.5, "Al*": 3.1, "Rh(Cp)*": 3.1, "H*": 0.96}, "most_limiting_step": "The face is still slowly filling with C, of which the doses remove less than they bring."}}, "optB88-vdW": {"outcomes": {"50 °C": "growth, with solid Al2O3 favoured; the co-reactant by itself, from the clean face, goes on depositing its own metal", "75 °C": "growth, off the film's composition, with solid C favoured; the co-reactant by itself, from the clean face, goes on depositing its own metal", "100 °C": "the cycles deposit an excess of the co-reactant's metal, off the film's composition, with solid C favoured; the co-reactant by itself, from the clean face, goes on depositing its own metal", "125 °C": "the cycles deposit an excess of the co-reactant's metal; the co-reactant by itself, from the clean face, goes on depositing its own metal", "150 °C": "the cycles deposit an excess of the co-reactant's metal, with solid C favoured; the co-reactant by itself, from the clean face, goes on depositing its own metal", "175 to 250 °C": "the cycles deposit an excess of the co-reactant's metal, off the film's composition, with solid C favoured; the co-reactant by itself, from the clean face, goes on depositing its own metal", "275 to 650 °C": "the cycles deposit an excess of the co-reactant's metal, off the film's composition, with solid C favoured; a dose converts or removes nearly all of the main solid within reach, so the amounts may depend on that assumed depth; the co-reactant by itself, from the clean face, goes on depositing its own metal"}, "°C": [100, 150, 200, 250, 300, 350, 400], "Rh in a cycle": [4.3, 0.024, 2.6, 3.2, 5.2, 9.8, 14], "Al in a cycle": [120, 4000, 65000, 610000, 3900000, 11000000, 11000000], "Rh from the precursor alone, with no sink for its carbon": [0, 0.0097, 0.0089, 0, 0, 0, 0], "Rh from the precursor alone, if its residues can form solids, and its carbon graphite, with no barrier": [0, 0.0097, 0.0089, 0, 0, 0, 0], "atoms from AlH3(N(CH3)3) alone, in one dose after a long exposure of the clean face": [120, 4000, 65000, 610000, 3900000, 11000000, 11000000], "C left in broken ligands by its first dose": [0.0078, 0.15, 2.9, 19, 20, 20, 20]}, "RPBE": {"outcomes": {"50 °C": "no growth of RhAl; the co-reactant by itself, from the clean face, goes on depositing its own metal", "75 °C": "growth, off the film's composition; the co-reactant by itself, from the clean face, goes on depositing its own metal", "100 to 175 °C": "the cycles deposit an excess of the co-reactant's metal; the co-reactant by itself, from the clean face, goes on depositing its own metal", "200 to 225 °C": "the cycles deposit an excess of the co-reactant's metal, with solid C favoured; the co-reactant by itself, from the clean face, goes on depositing its own metal", "250 to 300 °C": "the cycles deposit an excess of the co-reactant's metal, off the film's composition, with solid C favoured; the co-reactant by itself, from the clean face, goes on depositing its own metal", "325 to 525 °C": "the cycles deposit an excess of the co-reactant's metal, off the film's composition, with solid C favoured; a dose converts or removes nearly all of the main solid within reach, so the amounts may depend on that assumed depth; the co-reactant by itself, from the clean face, goes on depositing its own metal", "550 to 650 °C": "the cycles deposit an excess of the co-reactant's metal, off the film's composition; a dose converts or removes nearly all of the main solid within reach, so the amounts may depend on that assumed depth; the co-reactant by itself, from the clean face, goes on depositing its own metal"}, "°C": [100, 150, 200, 250, 300, 350, 400], "Rh in a cycle": [0, 0, 0.011, 0.35, 2.5, 9.0, 12], "Al in a cycle": [25, 1000, 19000, 200000, 1400000, 7100000, 11000000], "Rh from the precursor alone, with no sink for its carbon": [0, 0, 0, 0.0091, 0, 0, 0], "Rh from the precursor alone, if its residues can form solids, and its carbon graphite, with no barrier": [0, 0, 0, 0.0091, 0, 0, 0.0072], "atoms from AlH3(N(CH3)3) alone, in one dose after a long exposure of the clean face": [26, 1000, 19000, 200000, 1400000, 7100000, 11000000], "still_changing_in_the_last_cycle": "50 °C", "C left in broken ligands by its first dose": [0.0066, 0.12, 0.48, 1.8, 11, 15, 15], "at_50_°C_where_the_cycles_give_no_growth": {"left_on_each_nm2": {"Al*": 12, "Al(N(CH3)3)*": 3.4, "RhCp(CO)*": 1.0, "Rh(Cp)*": 1.0}, "most_limiting_step": "RhCp(CO)2* → Rh(CO)2* + (Cp)*, in the dose and purge of RhCp(CO)2. Its barrier on the bare face is 0.22 eV. Made ten times faster both ways, it raises the growth a few cycles later from 0.065 to 0.2, the most of 12 tried that pile up no residue. Over the last 20 of 200 more cycles the mean growth is 0.2 with that haste, and 0.053 without."}}, "rev-vdW-DF2, if every adsorbate crowds every other": {"50 to 225 °C": "the cycles deposit an excess of the co-reactant's metal; the co-reactant by itself, from the clean face, goes on depositing its own metal", "250 to 350 °C": "the cycles deposit an excess of the co-reactant's metal, off the film's composition; the co-reactant by itself, from the clean face, goes on depositing its own metal", "375 to 450 °C": "the cycles deposit an excess of the co-reactant's metal, off the film's composition, with solid C favoured; the co-reactant by itself, from the clean face, goes on depositing its own metal", "475 to 650 °C": "the cycles deposit an excess of the co-reactant's metal, off the film's composition; the co-reactant by itself, from the clean face, goes on depositing its own metal"}}, "one_simulated_cycle": {"about": "Cycle 100 of rev-vdW-DF2's simulation at 50 °C, on each nm². Only the largest amounts are given.", "doses": [{"dose": "RhCp(CO)2", "gases_given_off_less_taken_up": {"CO(g)": 0.39, "RhCp(CO)2(g)": -0.19, "N(CH3)3(g)": 0.13, "H2(g)": 0.054}, "left_after_its_purge": {"Al*": 3.3, "Al(N(CH3)3)*": 3.2, "RhCp(CO)*": 2.4, "H*": 0.8, "Rh(CO)2*": 0.36, "Al(Cp)*": 0.19}, "change_in_solids": {"RhAl(s)": 0.082}}, {"dose": "AlH3(N(CH3)3)", "gases_given_off_less_taken_up": {"H2(g)": 0.56, "AlH3(N(CH3)3)(g)": -0.41, "N(CH3)3(g)": 0.28, "AlCp(g)": 0.19}, "left_after_its_purge": {"Al*": 3.4, "Al(N(CH3)3)*": 3.4, "RhCp(CO)*": 2.3, "H*": 0.91, "Rh(CO)2*": 0.32, "CO*": 0.25}, "change_in_solids": {"RhAl(s)": 0.11}}], "atoms_still_piling_up_in_each_cycle": {"Al": 0.026}}, "simulated_window_up_to_400_°C": {"rev-vdW-DF2": "none", "r²SCAN+rVV10": "none", "optB88-vdW": "none", "RPBE": "none", "agreement": "No functional has one.", "rev-vdW-DF2, if every adsorbate crowds every other": "none"}}